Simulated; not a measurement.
{"material": "W(110) on ScPO₄(100) (zircon structure)", "family": "metal films on oxides and halides", "design": {"metal": "W(110)", "substrate": "ScPO4(100)"}, "interface": "W(110) on ScPO₄(100) (zircon structure)", "metal_structure": "bcc", "model": "A clean film on a clean face, at 0 K. It is strained to a common cell with at least six of its atoms to a layer, and never to a smaller one or a multiple of that, even where the two lattices match, so it usually meets the face at many different sites. The work of adhesion is the work to part them, or twice the metal's surface energy if that is less. The contact angle follows from it by the Young–Dupré equation.", "method": "r²SCAN+rVV10 with PAW at 450 eV, in the DFT code. The learned potential PET-MAD searched for the face's reconstruction and the film's placing, and DFT relaxed the lowest that it found, with the ceramic's lower half held and the film's outer layers rigid. There is no dipole correction. Each material's crystal and surface energy, and an insulator's band edges, were calculated once beforehand, and aren't among this design's timed runs.", "check_against_measurements": {"summary": "The work of adhesion was compared with published wetting, mostly read at second hand (Harding 1970, Ogino 1973, Li 1992, Gladkikh 2015, and others). Nearly all is of liquid drops, whose works were divided by 0.78, the median ratio of the liquids' measured tensions to the calculated surface energies. On 46 pairs, changes were 0.73 J/m² off, against 0.84 for predicting none, but changes of substrate alone were no better than predicting none, and Fe, Co and Ni on silica came out about 1 J/m² too low. So the least change is supported only for a change of metal. A single contact angle, fitted to all pairs, does better, at 0.60. Pairs that reacted in the laboratory were left out, though some are allowed here, such as Ti on MgO. The angle was not scored, and the height and the barrier are unchecked. Three pairs that were found later, on Y₂O₃ and BaTiO₃, were missed by 0.4 to 0.6 J/m², and leave those figures nearly as they are. Only 16 of the listed crystals were compared, so the rest are unchecked, as are films of Sb, Bi and compounds.", "properties": {"work of adhesion": {"bar": "missed, with an error in a change of 0.73 J/m² where at most 0.45 was allowed, and 73% of signs right where 80% were needed", "least_change_taken_as_resolved": "0.8 J/m²"}}, "failed": {"a work of adhesion's change between two substrates": "an error in a change of 0.68 J/m², against a bar of 0.45 and 0.60 for predicting no change"}}, "work_of_adhesion_J_per_m2": 1.07, "work_to_part_J_per_m2": 1.07, "work_to_part_before_sides_relax_J_per_m2": 1.42, "work_to_part_by_PET_MAD_J_per_m2": 0.59, "given_back_as_sides_relax_J_per_m2": {"film": 0.07, "ceramic": 0.28}, "contact_angle_degrees": 137, "metal_surface_energy_J_per_m2": 3.91, "ceramic_surface_energy_mean_of_both_faces_J_per_m2": 0.94, "first_layer_above_highest_ceramic_atom_angstrom": 2.09, "first_layer_to_nearest_ceramic_atom": {"W–O": {"least_angstrom": 2.11, "mean_angstrom": 2.85, "film_atoms": 11, "film_atoms_near_the_least": 4, "near_means_within_angstrom": 0.35}, "W–Sc": {"least_angstrom": 3.45, "mean_angstrom": 3.66, "film_atoms": 11, "film_atoms_near_the_least": 9, "near_means_within_angstrom": 0.35}, "W–P": {"least_angstrom": 3.49, "mean_angstrom": 3.71, "film_atoms": 11, "film_atoms_near_the_least": 8, "near_means_within_angstrom": 0.35}}, "in_the_top_angstrom_of_a_cell_of_the_bare_face": "2 O", "area_angstrom2": 76.0, "film_principal_strains": [0.0295, -0.0501], "angle_as_laid_between_film_shortest_in_plane_bond_and_face_shortest_repeat_degrees": 40.4, "k_mesh": [4, 2, 1], "electron_barrier_with_HSE06_edges_eV": 2.07, "ceramic_HSE06_gap_on_its_mesh_eV": 6.75, "barrier_range_over_the_middle_atoms_eV": 0.18, "barrier_definition": "The bulk's HSE06 conduction edge, lined up on the electrostatic potential at the slab's middle atoms, less the slab's r²SCAN+rVV10 Fermi level. The range is the span of those atoms' line-ups. That span is between single sites of a thin, relaxed slab, and isn't the mean's error. In 173 test designs the innermost atoms alone moved the mean by at most about 0.25 eV.", "bulk_HSE06_and_r2SCAN_edges_seconds_on_16_CPUs": 99, "crystals": ["ScPO₄ is indexed in I41/amd, with a = 6.565 Å, c = 5.790 Å, as DFT relaxed it. It started from the Crystallography Open Database's entry 9001949, which PET-MAD relaxed first."], "structure_relaxed_by_PET_MAD": {"cell_angstrom": [[0.0, 6.565, 0.0], [-11.579, 0.0, 0.0], [0.0, 0.0, 28.754]], "elements": ["O", "O", "O", "O", "Sc", "Sc", "Sc", "Sc", "P", "P", "O", "O", "P", "P", "O", "O", "O", "O", "O", "O", "O", "O", "O", "O", "O", "O", "O", "O", "Sc", "Sc", "Sc", "Sc", "P", "P", "P", "P", "O", "O", "O", "O", "O", "O", "O", "O", "O", "O", "O", "O", "O", "O", "O", "O", "Sc", "Sc", "Sc", "Sc", "P", "P", "P", "P", "O", "O", "O", "O", "O", "O", "O", "O", "O", "O", "O", "O", "W", "W", "W", "W", "W", "W", "W", "W", "W", "W", "W", "W", "W", "W", "W", "W", "W", "W", "W", "W", "W", "W", "W", "W", "W", "W", "W", "W", "W", "W", "W", "W", "W", "W", "W", "W", "W", "W", "W", "W", "W", "W", "W", "W"], "positions_angstrom": [[-1.841, 0.001, 5.501], [-7.631, 0.001, 5.501], [-2.501, 3.282, 5.5], [-8.291, 3.282, 5.5], [-4.249, 3.284, 6.745], [-10.039, 3.284, 6.745], [-5.882, 0.0, 6.744], [-0.093, 0.0, 6.744], [-2.889, 0.0, 6.591], [-8.678, 0.0, 6.591], [-3.914, 5.397, 6.571], [-9.703, 5.397, 6.571], [-1.454, 3.283, 6.59], [-7.244, 3.283, 6.59], [-3.911, 1.169, 6.576], [-9.701, 1.169, 6.576], [-0.43, 2.115, 6.573], [-6.219, 2.115, 6.573], [-0.43, 4.452, 6.573], [-6.22, 4.452, 6.573], [-1.984, 6.563, 7.872], [-7.774, 6.563, 7.872], [-2.358, 3.284, 7.872], [-8.148, 3.284, 7.872], [-5.323, 6.564, 8.785], [-11.112, 6.564, 8.785], [-4.81, 3.283, 8.785], [-10.6, 3.283, 8.785], [-1.448, 0.0, 9.972], [-7.237, 0.0, 9.972], [-2.895, 3.282, 9.972], [-8.685, 3.282, 9.972], [-5.79, 3.282, 9.972], [-0.0, 3.282, 9.972], [-4.342, 0.0, 9.972], [-10.132, 0.0, 9.972], [-0.975, 4.47, 9.972], [-6.765, 4.47, 9.972], [-3.367, 5.378, 9.972], [-9.157, 5.378, 9.972], [-0.975, 2.095, 9.972], [-6.765, 2.095, 9.972], [-3.367, 1.187, 9.972], [-9.157, 1.187, 9.972], [-4.829, 3.293, 11.185], [-10.622, 3.3, 11.187], [-5.301, -0.002, 11.188], [-11.09, -0.023, 11.185], [-2.418, 3.303, 12.119], [-8.184, 3.342, 12.071], [-1.934, 6.518, 12.07], [-7.724, 6.545, 12.101], [-4.331, 3.268, 13.26], [-10.15, 3.288, 13.311], [-5.795, 6.607, 13.29], [0.013, 6.552, 13.284], [-2.888, 6.522, 13.26], [-8.695, 6.631, 13.277], [-1.448, 3.226, 13.299], [-7.232, 3.327, 13.261], [-3.865, 1.145, 13.288], [-9.695, 1.22, 13.211], [-0.465, 2.059, 13.248], [-6.231, 2.157, 13.278], [-3.865, 5.344, 13.335], [-9.646, 5.425, 13.428], [-0.477, 4.42, 13.396], [-6.277, 4.522, 13.384], [-1.841, 6.527, 14.403], [-7.686, 6.781, 14.44], [-2.45, 3.12, 14.488], [-8.277, 3.269, 14.399], [-1.36, 6.307, 16.454], [-2.388, 8.706, 16.525], [-4.49, 6.867, 16.62], [-3.445, 11.064, 16.603], [-5.528, 9.218, 16.613], [-7.623, 7.401, 16.494], [-6.52, 11.599, 16.617], [-8.647, 9.815, 16.456], [-10.786, 8.068, 16.56], [-9.793, 12.22, 16.581], [-0.214, 10.481, 16.591], [0.272, 5.977, 18.76], [-0.794, 8.352, 18.738], [-2.873, 6.575, 18.77], [-1.839, 10.759, 18.757], [-3.938, 8.954, 18.766], [-6.061, 7.156, 18.775], [-5.003, 11.334, 18.771], [-7.13, 9.529, 18.769], [-9.209, 7.766, 18.744], [-8.166, 11.924, 18.749], [-10.273, 10.146, 18.761], [-1.317, 6.267, 21.019], [-2.37, 8.654, 21.019], [-4.475, 6.864, 21.019], [-3.422, 11.042, 21.019], [-5.528, 9.251, 21.019], [-7.633, 7.461, 21.019], [-6.58, 11.638, 21.019], [-8.686, 9.848, 21.019], [-10.791, 8.057, 21.019], [-9.739, 12.235, 21.019], [-0.264, 10.445, 21.019], [0.262, 5.969, 23.254], [-0.791, 8.356, 23.254], [-2.896, 6.565, 23.254], [-1.844, 10.743, 23.254], [-3.949, 8.953, 23.254], [-6.054, 7.162, 23.254], [-5.002, 11.34, 23.254], [-7.107, 9.55, 23.254], [-9.212, 7.759, 23.254], [-8.159, 11.937, 23.254], [-10.265, 10.146, 23.254]]}, "structure_relaxed_by_DFT": {"cell_angstrom": [[0.0, 6.565, 0.0], [-11.579, 0.0, 0.0], [0.0, 0.0, 28.754]], "elements": ["O", "O", "O", "O", "Sc", "Sc", "Sc", "Sc", "P", "P", "O", "O", "P", "P", "O", "O", "O", "O", "O", "O", "O", "O", "O", "O", "O", "O", "O", "O", "Sc", "Sc", "Sc", "Sc", "P", "P", "P", "P", "O", "O", "O", "O", "O", "O", "O", "O", "O", "O", "O", "O", "O", "O", "O", "O", "Sc", "Sc", "Sc", "Sc", "P", "P", "P", "P", "O", "O", "O", "O", "O", "O", "O", "O", "O", "O", "O", "O", "W", "W", "W", "W", "W", "W", "W", "W", "W", "W", "W", "W", "W", "W", "W", "W", "W", "W", "W", "W", "W", "W", "W", "W", "W", "W", "W", "W", "W", "W", "W", "W", "W", "W", "W", "W", "W", "W", "W", "W", "W", "W", "W", "W"], "positions_angstrom": [[-1.841, 0.001, 5.501], [-7.631, 0.001, 5.501], [-2.501, 3.282, 5.5], [-8.291, 3.282, 5.5], [-4.249, 3.284, 6.745], [-10.039, 3.284, 6.745], [-5.882, 0.0, 6.744], [-0.093, 0.0, 6.744], [-2.889, 0.0, 6.591], [-8.678, 0.0, 6.591], [-3.914, 5.397, 6.571], [-9.703, 5.397, 6.571], [-1.454, 3.283, 6.59], [-7.244, 3.283, 6.59], [-3.911, 1.169, 6.576], [-9.701, 1.169, 6.576], [-0.43, 2.115, 6.573], [-6.219, 2.115, 6.573], [-0.43, 4.452, 6.573], [-6.22, 4.452, 6.573], [-1.984, 6.563, 7.872], [-7.774, 6.563, 7.872], [-2.358, 3.284, 7.872], [-8.148, 3.284, 7.872], [-5.323, 6.564, 8.785], [-11.112, 6.564, 8.785], [-4.81, 3.283, 8.785], [-10.6, 3.283, 8.785], [-1.448, 0.0, 9.972], [-7.237, 0.0, 9.972], [-2.895, 3.282, 9.972], [-8.685, 3.282, 9.972], [-5.79, 3.282, 9.972], [-0.0, 3.282, 9.972], [-4.342, 0.0, 9.972], [-10.132, 0.0, 9.972], [-0.975, 4.47, 9.972], [-6.765, 4.47, 9.972], [-3.367, 5.378, 9.972], [-9.157, 5.378, 9.972], [-0.975, 2.095, 9.972], [-6.765, 2.095, 9.972], [-3.367, 1.187, 9.972], [-9.157, 1.187, 9.972], [-4.819, 3.289, 11.167], [-10.608, 3.3, 11.163], [-5.312, -0.008, 11.167], [-11.101, -0.026, 11.163], [-2.418, 3.286, 12.085], [-8.196, 3.33, 12.041], [-1.924, 6.482, 12.037], [-7.716, 6.536, 12.07], [-4.323, 3.222, 13.306], [-10.128, 3.275, 13.275], [-5.799, 6.59, 13.302], [0.003, 6.529, 13.274], [-2.884, 6.486, 13.228], [-8.695, 6.623, 13.243], [-1.432, 3.189, 13.252], [-7.236, 3.314, 13.232], [-3.861, 1.107, 13.23], [-9.691, 1.21, 13.162], [-0.451, 2.026, 13.162], [-6.243, 2.141, 13.221], [-3.846, 5.3, 13.307], [-9.642, 5.414, 13.382], [-0.469, 4.387, 13.371], [-6.294, 4.515, 13.339], [-1.833, 6.509, 14.365], [-7.693, 6.777, 14.411], [-2.421, 3.05, 14.441], [-8.287, 3.25, 14.365], [-1.37, 6.334, 16.438], [-2.409, 8.728, 16.48], [-4.49, 6.911, 16.583], [-3.485, 11.1, 16.577], [-5.536, 9.248, 16.581], [-7.622, 7.437, 16.467], [-6.522, 11.627, 16.587], [-8.659, 9.838, 16.442], [-10.805, 8.084, 16.565], [-9.787, 12.24, 16.583], [-0.243, 10.497, 16.582], [0.262, 5.994, 18.755], [-0.802, 8.37, 18.732], [-2.886, 6.6, 18.749], [-1.847, 10.775, 18.738], [-3.952, 8.975, 18.752], [-6.061, 7.183, 18.757], [-5.01, 11.36, 18.752], [-7.132, 9.555, 18.749], [-9.214, 7.79, 18.733], [-8.169, 11.951, 18.735], [-10.279, 10.167, 18.754], [-1.324, 6.288, 21.004], [-2.376, 8.675, 21.004], [-4.482, 6.884, 21.004], [-3.429, 11.062, 21.004], [-5.534, 9.272, 21.004], [-7.64, 7.481, 21.004], [-6.587, 11.659, 21.004], [-8.692, 9.869, 21.004], [-10.798, 8.078, 21.004], [-9.745, 12.256, 21.004], [-0.271, 10.465, 21.004], [0.256, 5.989, 23.239], [-0.797, 8.376, 23.239], [-2.902, 6.586, 23.239], [-1.85, 10.764, 23.239], [-3.955, 8.973, 23.239], [-6.061, 7.183, 23.239], [-5.008, 11.361, 23.239], [-7.113, 9.57, 23.239], [-9.219, 7.78, 23.239], [-8.166, 11.957, 23.239], [-10.271, 10.167, 23.239]]}, "run_times": ["search of a film's placings with PET-MAD (116 atoms): 107 s on 16 vCPUs (AMD EPYC).", "r²SCAN+rVV10 relaxation of a slab, 5 runs (44 to 116 atoms): 51 to 404 s each on 16 vCPUs (AMD EPYC, Intel Xeon).", "r²SCAN+rVV10 levels of a slab (116 atoms): 88 s on 16 vCPUs (AMD EPYC)."]}